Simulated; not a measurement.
{"material": "Tb on InAlP₂(001)", "family": "semiconductors under one contact", "design": {"semiconductor": "InAlP2", "face": "(001)", "contact": "Tb"}, "name": "Tb on InAlP₂(001)", "semiconductor": "InAlP2", "semiconductor_face": "(001)", "contact": "Tb", "contact_structure": "hcp", "contact_space_group": "P6_3/mmc", "spin": "none, so any magnetic order is left out", "terminating_element": null, "segregated_element": null, "method": "Periodic cells of alternating semiconductor and contact, each with two interfaces and its own orientation of the contact, which takes the strain. The learned potential PET-MAD chose each cell's endings and arrangement. Our DFT code then relaxed all but the semiconductor's middle in r²SCAN (PAW, 480 eV). A barrier joins r²SCAN's Fermi level to the bulk's HSE06 band edges through the electrostatic potential in that middle, with spin–orbit coupling in the valence edge. It and the interface energy are means of the cell's two interfaces. The interface energy is against the bulk semiconductor and the strained contact, whose strain energy is the learned potential's, at the chemical potentials given, which are in the middle of any range that is left free, and against the pure element for any added atoms. That with no reservoir has each cell at the potentials that favour it least, of those that the two crystals allow with the difference between the two mixed elements held as given. A relaxation has settled once its forces are under 0.12 eV/Å and the next step promises under 0.03 eV, or once they are under 0.35 eV/Å and two steps have gained under 0.03 eV.", "check_against_measurements": {"summary": "The calculated electron barriers were compared with 84 published values, for cleanly laid metals and a few silicides on 16 semiconductors, and their difference between two semiconductors under one contact was 0.42 eV off (root mean square), or 0.38 eV without two partly finished cases. Diamond, SiC, GaN and ZnO were then set aside, as their barriers had been 0.6 to 1.2 eV off in separate checks of changing the contact, and on the other eleven it was 0.30 eV off, against 0.58 eV for predicting none, with barriers that were 0.16 eV too low on average, and nearly 0.4 eV on ZnS, ZnTe and CdTe. The difference between two contacts on one III–V crystal was worse than predicting none, and so was that between two nitrides or other such compounds on Si or Ge. On Ge, counting a later comparison, six of the seven contacts that were calculated under 0.35 eV measure 0.49 to 0.60. The ordered alloys, InAs, GaSb, AlSb, AlP, BP, BAs, BeTe, CdSe, the polar faces of CdS, compound contacts on any of these but Si and Ge, hole barriers, interface energies and the effect of changing the face are unchecked.", "properties": {"electron barrier": {"bar": "missed, with an error in a change of 0.42 eV, against a bar of 0.40 and 1.50 for predicting no change, once two partly finished cases are counted", "least_change_taken_as_resolved": "0.45 eV"}}, "failed": {"a barrier's change between two contacts on one III–V crystal": "an error in a change of 0.22 eV, against a bar of 0.40 and 0.17 for predicting no change", "a barrier's change between two nitrides or other such compounds on Si or Ge": "an error in a change of 0.36 eV, against a bar of 0.40 and 0.26 for predicting no change"}}, "known_limit": "Where our DFT code holds a lanthanide's 4f shell in the core, it uses pslibrary's PAW files with an added f projector. That projector was set by agreement with VASP, so a repeat in VASP isn't wholly independent.", "notes": ["the 4f electrons of Tb are held in the core, as for a trivalent atom", "every interface is clean and at 0 K; the search lets the outer 3 to 4 Å of each crystal mix, which for a reactive metal can take up most or all of the contact, as that may be only 11 Å thick", "the search is short and can miss the lowest arrangement, and the barriers have no image lowering or band bending", "the k-mesh is shifted to leave out the zone's centre, so states at a band's very edge aren't sampled; a negative barrier means that the Fermi level lies in the band, and its size is rough", "VASP supplied the band edges' small steps from the k-mesh to the true extrema, and the spin–orbit shift", "the learned potential was given Y in place of Tb", "the two mixed elements' chemical potentials differ as the energies of formation of InP and AlP do, or as nearly as the contact allows", "InAlP₂ is an ordered crystal, which stands for the alloy with equal parts"], "caution": "Some of these results are doubtful; see the notes after them.", "electron_barrier_eV": 0.82, "hole_barrier_eV": 1.41, "hse06_band_gap_eV": 2.23, "interface_energy_J_per_m2": -3.13, "interface_energy_with_no_reservoir_J_per_m2": -2.89, "values_are": "means over the cells", "cells_without_a_result": 0, "barrier_standard_error_eV": 0.3, "barrier_standard_error_is": "from the difference between a cell's two interfaces", "chemical_potentials_against_the_elements_eV": {"In": -0.36, "Al": -1.1, "P": -0.36, "Tb": 0.0}, "cells": [{"contact_face": "(10-10)", "contact_strains_percent": [3.6, 0.8], "area_angstrom2": 64.4, "formula": "Al16In16P38Tb29", "electron_barrier_eV": 0.96, "hole_barrier_eV": 1.27, "interface_energy_J_per_m2": -3.05, "rough_electron_barriers_at_the_semiconductors_upper_and_lower_faces_from_the_field_in_its_middle_eV": [1.56, 0.37], "depth_of_the_deepest_atom_whose_bonding_differs_from_the_bulks_angstrom": 4.6, "k_mesh": [6, 2, 1], "largest_force_eV_per_angstrom": 0.076, "relaxation_settled": true, "thickest_mixed_layer_angstrom": 6.4, "contact_atoms": 29, "contact_atoms_over_3.6_angstrom_from_the_semiconductors": 6, "structure_from_the_learned_potential": {"lattice_angstrom": [[4.012, 4.012, 0.0], [-8.024, 8.024, 0.0], [2.907, -2.25, 38.421]], "species": ["Tb", "Tb", "Tb", "P", "P", "P", "P", "Tb", "Tb", "Tb", "Tb", "P", "In", "Tb", "In", "In", "In", "Tb", "Tb", "P", "P", "P", "P", "Al", "Al", "Al", "Al", "P", "P", "P", "P", "In", "In", "In", "In", "P", "P", "P", "P", "Al", "Al", "Al", "Al", "P", "P", "P", "P", "In", "In", "In", "In", "P", "P", "P", "P", "Al", "Al", "Al", "Al", "P", "P", "P", "P", "In", "In", "In", "In", "P", "P", "P", "Al", "Al", "P", "Al", "Tb", "Tb", "Tb", "Tb", "P", "P", "Al", "P", "P", "P", "Tb", "Tb", "Tb", "Tb", "Tb", "Tb", "Tb", "Tb", "Tb", "Tb", "Tb", "Tb", "Tb", "Tb", "Tb"], "cartesian_positions_angstrom": [[-1.011, 1.289, -16.23], [-3.488, 3.822, -16.429], [-6.034, 6.516, -15.241], [-3.859, 8.44, -15.146], [0.666, 5.588, -14.635], [0.751, 1.806, -14.199], [-3.804, 5.11, -14.022], [-1.731, 7.07, -13.822], [2.396, 4.101, -13.015], [-1.469, 3.541, -13.49], [-5.108, 8.791, -12.736], [-2.647, 8.068, -11.411], [-3.018, 10.771, -11.682], [-4.082, 5.528, -11.324], [-0.7, 5.027, -10.917], [1.932, 2.784, -10.298], [-1.759, 1.98, -10.311], [-5.855, 7.903, -8.847], [-2.196, 7.805, -8.749], [-4.101, 5.759, -8.559], [0.068, 1.953, -8.397], [0.072, 5.999, -8.486], [-4.019, 10.125, -8.388], [0.024, 4.002, -7.165], [-3.752, 3.977, -7.064], [-0.201, 0.046, -6.945], [-3.99, 9.008, -6.31], [-1.894, 7.975, -5.771], [-6.071, 7.987, -5.773], [1.88, 4.024, -5.674], [-1.878, 4.006, -5.704], [-2.006, 6.018, -4.14], [-2.006, 10.03, -4.14], [2.006, 2.006, -4.14], [2.006, 6.018, -4.14], [0.0, 6.018, -2.588], [-4.012, 6.018, -2.588], [-4.012, 10.03, -2.588], [0.0, 2.006, -2.588], [0.0, 8.024, -1.294], [-4.012, 8.024, -1.294], [0.0, 0.0, -1.294], [0.0, 4.012, -1.294], [-2.006, 8.024, 0.0], [-6.018, 8.024, 0.0], [2.006, 4.012, 0.0], [-2.006, 4.012, 0.0], [-2.006, 6.018, 1.552], [-2.006, 10.03, 1.552], [2.006, 2.006, 1.552], [2.006, 6.018, 1.552], [0.0, 6.018, 3.104], [-4.012, 6.018, 3.104], [-4.012, 10.03, 3.104], [0.0, 2.006, 3.104], [0.0, 8.024, 4.398], [-4.012, 8.024, 4.398], [0.0, 0.0, 4.398], [0.0, 4.012, 4.398], [-1.971, 8.022, 5.688], [-6.034, 8.063, 5.7], [2.012, 4.011, 5.667], [-2.031, 4.004, 5.691], [-1.926, 1.989, 7.257], [1.776, 2.041, 7.297], [-2.01, 6.013, 7.266], [-5.889, 6.073, 7.254], [-3.932, 9.409, 8.455], [-0.015, 5.822, 8.821], [-3.958, 5.931, 9.106], [-0.231, 2.359, 9.268], [-0.383, 7.824, 10.086], [-7.343, 8.371, 10.215], [-3.104, 7.967, 10.11], [-5.409, 10.438, 10.439], [-1.1, 4.891, 11.142], [-5.93, 6.862, 11.99], [-0.638, 1.566, 12.268], [-3.93, 8.842, 12.227], [1.208, 3.799, 12.44], [0.116, 7.499, 12.705], [-4.604, 5.484, 13.972], [-1.915, 3.166, 14.071], [-7.227, 8.173, 14.127], [-5.315, 10.273, 14.247], [-2.626, 7.516, 14.317], [0.176, 4.991, 14.731], [-5.902, 6.814, 16.057], [-0.574, 1.6, 16.001], [-3.325, 4.293, 16.089], [1.436, 3.583, 18.032], [-1.305, 6.295, 18.016], [-3.898, 8.864, 18.195], [-1.951, 2.944, 19.071], [-4.548, 5.513, 19.406], [-7.261, 8.243, 19.122], [0.015, 5.005, 21.04], [-2.68, 7.602, 21.655], [-5.349, 10.317, 21.269]]}, "structure_relaxed_in_r2scan": {"lattice_angstrom": [[4.012, 4.012, 0.0], [-8.024, 8.024, 0.0], [2.79, -2.177, 38.342]], "species": ["Tb", "Tb", "Tb", "P", "P", "P", "P", "Tb", "Tb", "Tb", "Tb", "P", "In", "Tb", "In", "In", "In", "Tb", "Tb", "P", "P", "P", "P", "Al", "Al", "Al", "Al", "P", "P", "P", "P", "In", "In", "In", "In", "P", "P", "P", "P", "Al", "Al", "Al", "Al", "P", "P", "P", "P", "In", "In", "In", "In", "P", "P", "P", "P", "Al", "Al", "Al", "Al", "P", "P", "P", "P", "In", "In", "In", "In", "P", "P", "P", "Al", "Al", "P", "Al", "Tb", "Tb", "Tb", "Tb", "P", "P", "Al", "P", "P", "P", "Tb", "Tb", "Tb", "Tb", "Tb", "Tb", "Tb", "Tb", "Tb", "Tb", "Tb", "Tb", "Tb", "Tb", "Tb"], "cartesian_positions_angstrom": [[-0.922, 1.15, -16.13], [-3.393, 3.706, -16.477], [-5.858, 6.404, -15.388], [-3.767, 8.413, -15.155], [0.712, 5.574, -14.596], [0.856, 2.045, -14.28], [-3.692, 5.035, -14.055], [-1.672, 7.034, -13.877], [2.355, 4.099, -12.916], [-1.431, 3.52, -13.426], [-5.082, 8.812, -12.795], [-2.575, 8.032, -11.47], [-2.985, 10.759, -11.665], [-4.11, 5.553, -11.39], [-0.775, 5.123, -10.865], [1.816, 2.669, -10.261], [-1.774, 1.891, -10.21], [-5.952, 7.894, -8.713], [-2.255, 7.748, -8.74], [-4.152, 5.711, -8.617], [0.048, 1.917, -8.312], [0.073, 5.989, -8.458], [-4.045, 10.039, -8.48], [-0.03, 3.99, -7.134], [-3.794, 3.986, -7.051], [-0.199, -0.196, -6.816], [-3.988, 9.11, -6.275], [-1.892, 7.995, -5.769], [-6.048, 7.974, -5.781], [1.824, 4.031, -5.665], [-1.924, 4.011, -5.697], [-2.006, 6.018, -4.14], [-2.006, 10.03, -4.14], [2.006, 2.006, -4.14], [2.006, 6.018, -4.14], [0.0, 6.018, -2.588], [-4.012, 6.018, -2.588], [-4.012, 10.03, -2.588], [0.0, 2.006, -2.588], [0.0, 8.024, -1.294], [-4.012, 8.024, -1.294], [0.0, 0.0, -1.294], [0.0, 4.012, -1.294], [-2.006, 8.024, 0.0], [-6.018, 8.024, 0.0], [2.006, 4.012, 0.0], [-2.006, 4.012, 0.0], [-2.006, 6.018, 1.552], [-2.006, 10.03, 1.552], [2.006, 2.006, 1.552], [2.006, 6.018, 1.552], [0.0, 6.018, 3.104], [-4.012, 6.018, 3.104], [-4.012, 10.03, 3.104], [0.0, 2.006, 3.104], [0.0, 8.024, 4.398], [-4.012, 8.024, 4.398], [0.0, 0.0, 4.398], [0.0, 4.012, 4.398], [-1.971, 8.035, 5.692], [-6.018, 8.071, 5.709], [2.014, 4.008, 5.669], [-2.023, 4.017, 5.678], [-1.89, 1.999, 7.234], [1.87, 2.042, 7.319], [-1.99, 6.01, 7.255], [-5.834, 6.079, 7.256], [-3.826, 9.41, 8.509], [0.041, 5.935, 8.758], [-3.904, 5.925, 9.132], [-0.168, 2.366, 9.192], [-0.326, 7.859, 10.121], [-7.397, 8.406, 10.254], [-3.084, 7.944, 10.152], [-5.426, 10.462, 10.414], [-1.132, 5.04, 10.972], [-6.007, 6.902, 12.014], [-0.757, 1.681, 12.251], [-4.014, 8.847, 12.203], [1.136, 3.832, 12.363], [0.156, 7.488, 12.78], [-4.659, 5.459, 13.988], [-1.994, 3.019, 14.261], [-7.327, 8.221, 14.103], [-5.383, 10.278, 14.246], [-2.669, 7.472, 14.219], [0.05, 4.914, 14.666], [-5.969, 6.832, 16.045], [-0.631, 1.524, 16.118], [-3.463, 4.242, 16.182], [1.414, 3.507, 18.069], [-1.393, 6.232, 18.005], [-3.93, 8.84, 18.163], [-2.068, 2.977, 19.147], [-4.607, 5.456, 19.437], [-7.223, 8.118, 19.152], [0.002, 4.968, 20.969], [-2.744, 7.581, 21.626], [-5.326, 10.206, 21.306]]}}, {"contact_face": "(10-10)", "contact_strains_percent": [-1.8, -4.4], "area_angstrom2": 96.6, "formula": "Al24In24P55Tb42", "electron_barrier_eV": 0.67, "hole_barrier_eV": 1.56, "interface_energy_J_per_m2": -3.21, "rough_electron_barriers_at_the_semiconductors_upper_and_lower_faces_from_the_field_in_its_middle_eV": [0.61, 0.74], "depth_of_the_deepest_atom_whose_bonding_differs_from_the_bulks_angstrom": 4.2, "k_mesh": [4, 4, 1], "largest_force_eV_per_angstrom": 0.054, "relaxation_settled": true, "thickest_mixed_layer_angstrom": 7.0, "contact_atoms": 42, "contact_atoms_over_3.6_angstrom_from_the_semiconductors": 4, "structure_from_the_learned_potential": {"lattice_angstrom": [[4.012, 8.024, 0.0], [-8.024, 8.024, 0.0], [-0.451, 1.135, 36.84]], "species": ["Tb", "P", "Tb", "Tb", "Tb", "Tb", "P", "P", "P", "Tb", "Tb", "P", "P", "Tb", "P", "Tb", "Tb", "Tb", "Tb", "P", "Tb", "Tb", "In", "Tb", "In", "In", "In", "In", "In", "P", "P", "P", "P", "P", "P", "Al", "Al", "Al", "Al", "Al", "Al", "P", "P", "P", "P", "P", "P", "In", "In", "In", "In", "In", "In", "P", "P", "P", "P", "P", "P", "Al", "Al", "Al", "Al", "Al", "Al", "P", "P", "P", "P", "P", "P", "In", "In", "In", "In", "In", "In", "P", "P", "P", "P", "P", "P", "Al", "Al", "Al", "Al", "Al", "Al", "P", "P", "P", "P", "P", "P", "In", "In", "In", "In", "In", "In", "Tb", "P", "P", "Al", "P", "P", "Al", "P", "Al", "Tb", "Tb", "Tb", "P", "Tb", "Tb", "Tb", "P", "P", "Tb", "Al", "P", "Al", "P", "P", "Tb", "Tb", "Tb", "Tb", "Al", "Tb", "Tb", "Tb", "Tb", "Tb", "Tb", "Tb", "Tb", "Tb", "Tb", "Tb", "Tb", "Tb", "Tb", "Tb"], "cartesian_positions_angstrom": [[-6.569, 10.638, -15.069], [-4.784, 13.361, -15.488], [-0.144, 7.085, -16.021], [-3.418, 5.336, -15.508], [-3.3, 11.017, -15.883], [2.995, 8.139, -15.496], [-0.571, 4.696, -14.865], [-2.494, 8.141, -14.852], [-6.389, 7.907, -14.67], [1.766, 5.319, -13.095], [-2.534, 13.466, -13.477], [1.093, 8.143, -13.454], [-3.855, 4.669, -12.941], [-1.7, 2.908, -13.115], [-3.882, 11.109, -13.172], [-1.104, 10.152, -13.322], [-1.49, 6.503, -12.748], [-4.48, 8.507, -12.794], [3.906, 8.171, -12.148], [-6.93, 10.667, -12.212], [-4.115, 11.984, -10.518], [-3.911, 4.071, -10.299], [-6.121, 6.408, -10.208], [-0.066, 4.042, -10.15], [-1.853, 9.481, -10.234], [-2.0, 6.582, -9.741], [1.963, 9.5, -10.014], [-6.049, 9.338, -9.772], [1.937, 6.555, -10.043], [-4.139, 6.052, -8.34], [-3.911, 10.039, -8.439], [-4.033, 14.016, -8.4], [-0.008, 10.023, -8.348], [-0.037, 2.015, -8.261], [0.049, 6.036, -8.208], [-4.022, 8.055, -7.027], [-3.981, 12.046, -7.036], [-4.025, 4.023, -6.986], [-4.03, 15.996, -7.018], [0.002, 8.062, -6.971], [0.038, 4.017, -6.89], [-2.007, 12.027, -5.705], [-6.026, 8.028, -5.72], [2.067, 4.003, -5.69], [2.012, 8.026, -5.692], [-2.015, 4.016, -5.698], [-2.025, 8.03, -5.712], [-2.006, 10.03, -4.14], [-6.018, 6.018, -4.14], [-6.018, 10.03, -4.14], [2.006, 6.018, -4.14], [2.006, 10.03, -4.14], [-2.006, 6.018, -4.14], [0.0, 10.03, -2.588], [-4.012, 6.018, -2.588], [-4.012, 10.03, -2.588], [-4.012, 14.041, -2.588], [0.0, 2.006, -2.588], [0.0, 6.018, -2.588], [0.0, 12.035, -1.294], [-4.012, 8.024, -1.294], [-4.012, 12.035, -1.294], [0.0, 0.0, -1.294], [0.0, 4.012, -1.294], [0.0, 8.024, -1.294], [-2.006, 12.035, 0.0], [-6.018, 8.024, 0.0], [2.006, 4.012, 0.0], [2.006, 8.024, 0.0], [-2.006, 4.012, 0.0], [-2.006, 8.024, 0.0], [-2.006, 10.03, 1.552], [-6.018, 6.018, 1.552], [-6.018, 10.03, 1.552], [2.006, 6.018, 1.552], [2.006, 10.03, 1.552], [-2.006, 6.018, 1.552], [0.0, 10.03, 3.104], [-4.012, 6.018, 3.104], [-4.012, 10.03, 3.104], [-4.012, 14.041, 3.104], [0.0, 2.006, 3.104], [0.0, 6.018, 3.104], [0.0, 12.035, 4.398], [-4.012, 8.024, 4.398], [-4.012, 12.035, 4.398], [0.0, 0.0, 4.398], [0.0, 4.012, 4.398], [0.0, 8.024, 4.398], [-2.033, 12.099, 5.631], [-5.996, 7.99, 5.704], [2.052, 3.908, 5.628], [1.971, 7.977, 5.857], [-2.033, 4.144, 5.703], [-2.0, 7.886, 5.802], [2.512, 5.767, 7.217], [-5.468, 5.976, 7.228], [-2.339, 10.062, 7.025], [-1.999, 2.184, 7.252], [-6.232, 9.987, 7.265], [-2.402, 5.899, 7.694], [0.078, 7.697, 8.225], [-0.323, 10.4, 8.561], [-3.572, 14.154, 8.822], [-0.092, 2.945, 8.938], [-4.08, 10.133, 8.936], [0.981, 5.149, 9.244], [-4.134, 4.581, 9.543], [0.103, 1.428, 10.827], [-2.807, 12.208, 9.927], [-5.703, 7.865, 10.15], [-2.533, 2.226, 10.659], [-2.167, 9.233, 10.808], [0.251, 7.901, 11.088], [-5.839, 11.33, 10.953], [2.819, 6.826, 11.084], [-1.187, 5.493, 11.039], [-3.552, 7.031, 11.637], [-3.328, 11.369, 12.207], [-4.874, 4.709, 12.397], [-6.471, 7.255, 13.294], [-0.796, -0.53, 13.747], [-4.558, 9.206, 12.953], [0.869, 4.858, 12.979], [-2.598, 3.259, 13.27], [0.652, 8.342, 13.846], [0.031, 2.144, 13.557], [-4.691, 12.742, 14.178], [-2.899, 6.908, 14.356], [-5.74, 5.566, 15.227], [-2.204, 10.344, 14.75], [4.016, 7.496, 16.325], [-3.249, 3.721, 15.918], [0.075, 5.113, 15.737], [-5.098, 9.169, 15.887], [1.014, 2.717, 18.187], [-1.209, 8.102, 17.201], [-3.504, 12.224, 17.41], [-2.19, 1.415, 18.035], [-4.342, 6.34, 17.796], [-3.834, 9.289, 19.245], [1.79, 6.084, 18.775], [-0.732, 11.32, 19.277], [-7.035, 7.388, 19.726], [-1.514, 4.781, 19.223]]}, "structure_relaxed_in_r2scan": {"lattice_angstrom": [[4.012, 8.024, 0.0], [-8.024, 8.024, 0.0], [-0.393, 1.071, 36.697]], "species": ["Tb", "P", "Tb", "Tb", "Tb", "Tb", "P", "P", "P", "Tb", "Tb", "P", "P", "Tb", "P", "Tb", "Tb", "Tb", "Tb", "P", "Tb", "Tb", "In", "Tb", "In", "In", "In", "In", "In", "P", "P", "P", "P", "P", "P", "Al", "Al", "Al", "Al", "Al", "Al", "P", "P", "P", "P", "P", "P", "In", "In", "In", "In", "In", "In", "P", "P", "P", "P", "P", "P", "Al", "Al", "Al", "Al", "Al", "Al", "P", "P", "P", "P", "P", "P", "In", "In", "In", "In", "In", "In", "P", "P", "P", "P", "P", "P", "Al", "Al", "Al", "Al", "Al", "Al", "P", "P", "P", "P", "P", "P", "In", "In", "In", "In", "In", "In", "Tb", "P", "P", "Al", "P", "P", "Al", "P", "Al", "Tb", "Tb", "Tb", "P", "Tb", "Tb", "Tb", "P", "P", "Tb", "Al", "P", "Al", "P", "P", "Tb", "Tb", "Tb", "Tb", "Al", "Tb", "Tb", "Tb", "Tb", "Tb", "Tb", "Tb", "Tb", "Tb", "Tb", "Tb", "Tb", "Tb", "Tb", "Tb"], "cartesian_positions_angstrom": [[-6.537, 10.552, -15.106], [-4.602, 13.461, -15.464], [-0.215, 7.226, -15.936], [-3.367, 5.397, -15.505], [-3.23, 11.1, -15.823], [2.955, 8.202, -15.537], [-0.496, 4.737, -14.906], [-2.535, 8.195, -14.799], [-6.43, 7.878, -14.598], [1.787, 5.278, -13.188], [-2.468, 13.476, -13.366], [1.092, 8.14, -13.461], [-3.783, 4.652, -12.941], [-1.618, 2.933, -13.144], [-3.878, 11.143, -13.148], [-1.102, 10.13, -13.237], [-1.485, 6.508, -12.676], [-4.523, 8.538, -12.787], [3.889, 8.204, -12.211], [-6.822, 10.673, -12.188], [-4.147, 11.97, -10.498], [-3.975, 4.091, -10.296], [-6.161, 6.466, -10.266], [-0.066, 4.054, -10.161], [-1.882, 9.396, -10.217], [-1.995, 6.528, -9.666], [1.914, 9.514, -10.043], [-6.088, 9.345, -9.756], [1.907, 6.576, -10.146], [-4.162, 6.026, -8.316], [-3.922, 10.015, -8.442], [-4.055, 13.992, -8.42], [-0.036, 10.026, -8.34], [-0.07, 2.01, -8.259], [0.096, 6.028, -8.178], [-4.03, 8.036, -7.03], [-3.989, 12.032, -7.044], [-4.028, 4.015, -6.972], [-4.035, 15.976, -7.036], [0.0, 8.058, -6.971], [0.036, 4.014, -6.883], [-2.016, 12.024, -5.696], [-6.037, 8.027, -5.718], [2.066, 3.997, -5.682], [2.013, 8.027, -5.687], [-2.018, 4.013, -5.686], [-2.03, 8.03, -5.706], [-2.006, 10.03, -4.14], [-6.018, 6.018, -4.14], [-6.018, 10.03, -4.14], [2.006, 6.018, -4.14], [2.006, 10.03, -4.14], [-2.006, 6.018, -4.14], [0.0, 10.03, -2.588], [-4.012, 6.018, -2.588], [-4.012, 10.03, -2.588], [-4.012, 14.041, -2.588], [0.0, 2.006, -2.588], [0.0, 6.018, -2.588], [0.0, 12.035, -1.294], [-4.012, 8.024, -1.294], [-4.012, 12.035, -1.294], [0.0, 0.0, -1.294], [0.0, 4.012, -1.294], [0.0, 8.024, -1.294], [-2.006, 12.035, 0.0], [-6.018, 8.024, 0.0], [2.006, 4.012, 0.0], [2.006, 8.024, 0.0], [-2.006, 4.012, 0.0], [-2.006, 8.024, 0.0], [-2.006, 10.03, 1.552], [-6.018, 6.018, 1.552], [-6.018, 10.03, 1.552], [2.006, 6.018, 1.552], [2.006, 10.03, 1.552], [-2.006, 6.018, 1.552], [0.0, 10.03, 3.104], [-4.012, 6.018, 3.104], [-4.012, 10.03, 3.104], [-4.012, 14.041, 3.104], [0.0, 2.006, 3.104], [0.0, 6.018, 3.104], [0.0, 12.035, 4.398], [-4.012, 8.024, 4.398], [-4.012, 12.035, 4.398], [0.0, 0.0, 4.398], [0.0, 4.012, 4.398], [0.0, 8.024, 4.398], [-2.029, 12.098, 5.622], [-6.003, 8.007, 5.69], [2.048, 3.926, 5.631], [1.962, 7.984, 5.836], [-2.037, 4.169, 5.715], [-1.999, 7.889, 5.786], [2.494, 5.791, 7.226], [-5.497, 5.988, 7.213], [-2.332, 10.058, 7.036], [-2.014, 2.172, 7.242], [-6.204, 10.001, 7.28], [-2.469, 5.93, 7.736], [0.059, 7.688, 8.228], [-0.309, 10.397, 8.565], [-3.577, 14.103, 8.799], [-0.102, 2.914, 8.927], [-4.076, 10.081, 8.926], [0.917, 5.144, 9.22], [-4.156, 4.522, 9.604], [0.145, 1.376, 10.798], [-2.804, 12.266, 10.028], [-5.697, 7.797, 10.123], [-2.499, 2.244, 10.698], [-2.148, 9.248, 10.764], [0.252, 7.93, 11.118], [-5.805, 11.3, 10.912], [2.795, 6.832, 11.068], [-1.154, 5.493, 11.126], [-3.53, 7.05, 11.678], [-3.323, 11.301, 12.234], [-4.839, 4.658, 12.44], [-6.496, 7.197, 13.289], [-0.806, -0.534, 13.732], [-4.547, 9.166, 12.914], [0.95, 4.844, 12.888], [-2.407, 3.387, 13.263], [0.674, 8.424, 13.895], [0.114, 2.115, 13.54], [-4.694, 12.723, 14.188], [-2.915, 6.914, 14.383], [-5.777, 5.536, 15.231], [-2.237, 10.315, 14.826], [3.972, 7.435, 16.331], [-3.334, 3.77, 15.842], [0.034, 5.129, 15.612], [-5.132, 9.082, 15.878], [1.07, 2.766, 17.954], [-1.081, 8.033, 17.195], [-3.501, 12.225, 17.42], [-2.109, 1.495, 17.818], [-4.279, 6.293, 17.772], [-3.768, 9.305, 19.136], [1.776, 6.11, 18.808], [-0.659, 11.327, 19.166], [-6.903, 7.544, 19.618], [-1.492, 4.758, 19.091]]}}], "notes_on_the_results": {"notes": ["in cells 1 and 2 the two interfaces together are rich in the semiconductor's anions, as the search could choose among a face's endings and add atoms; a real contact with fewer to draw on could have another barrier", "in all of its cells the two crystals have mixed, so the interface isn't abrupt: the barrier there is that of the mixed layer found, and not of the contact's own crystal and face, and the interface energy includes the heat of that reaction, as far as this thin cell and short search let it go", "the search could add or remove atoms at the chemical potentials given, as if from a reservoir, and the interface energy includes what that gained; had the two crystals been their only source, with pure elements left over or the alloy's proportions shifted, the same cells would give −2.89 J/m², or less if those elements reacted in turn", "along (001) this ordered alloy is a stack of pure planes, and the search tried only three of each face's four endings, so which parent compound's layer meets the contact, and a surplus of up to a plane, may come from that limit or from only a slight preference"]}, "run_times": ["structure search with the learned potential PET-MAD, 2 runs (99 to 145 atoms): 342 to 794 s each on 16 vCPUs (AMD EPYC, Intel Xeon).", "r²SCAN relaxation in our DFT code, 2 runs (99 to 145 atoms): 182 to 351 s each on 16 vCPUs (AMD EPYC, Intel Xeon).", "r²SCAN single point in our DFT code (99 atoms): 378 s on 16 vCPUs (AMD EPYC).", "r²SCAN single point in our DFT code (145 atoms): 497 s on 16 vCPUs (Intel Xeon)."]}